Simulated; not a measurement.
{"formula": "Pt4Cu5Ag", "space_group": "Pmmm", "property": "Bader charges", "method": {"name": "r²SCAN, with Bader's analysis of the density", "program": "our DFT code", "known_error": "In our tests on over 100 crystals, our DFT code's and VASP's mean charges of an element differed by 0.01 e in the median, and by about 0.3 e at most, in perchlorates, where our DFT code's match a calculation with all the electrons."}, "notes": ["Sites are numbered by element in the order of the structure's list, and are given only where an element's atoms differ by 0.05 e or more.", "A Bader charge is not an oxidation state: in a salt it's usually smaller, and in an alloy it also counts how the atoms share the space.", "Our own script averages the atoms' charges, and gives any maximum of the density on a bond between two like atoms of a non-metal or metalloid to those atoms.", "Electrons between the atoms, as in an electride, count as an atom's unless the density has a maximum there.", "The values leave out spin–orbit coupling."], "structure": {"cell": {"a": 2.76, "b": 3.565, "c": 13.876}, "sites": [["Pt", "2q", 0, 0, 0.0985], ["Pt", "2q", 0, 0, 0.2971], ["Cu", "1f", 0.5, 0.5, 0], ["Cu", "2t", 0.5, 0.5, 0.1973], ["Cu", "2t", 0.5, 0.5, 0.3917], ["Ag", "1c", 0, 0, 0.5]], "relaxed_in": "r²SCAN", "starting_structure": "a calculated one from the Alexandria database"}, "values": {"mean_charges_e": {"Pt": -0.44, "Cu": 0.35, "Ag": -0.01}, "charges_of_unlike_sites_e": {"Pt1": -0.41, "Pt2": -0.47, "Cu1": 0.41, "Cu2": 0.4, "Cu3": 0.28}, "mean_basin_volumes_Å3": {"Pt": 17.1, "Cu": 10.5, "Ag": 15.8}}, "ground_state": {"method": "r²SCAN", "program": "our DFT code", "energy_above_hull_meV_per_atom": 44, "magnetic_order": "none"}, "run_times": {"this_property": ["Our DFT code, r²SCAN single point with Bader charges (10 atoms, 630 k-points): 71 s on 4 vCPUs (Intel Xeon)."]}}